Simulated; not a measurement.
{"formula": "ZnCrN2", "space_group": "I-42d", "property": "band gap", "method": {"name": "HSE06, without phonons or spin–orbit coupling", "program": "dft", "known_error": "In our tests on 44 magnetic insulators of 3d metals, HSE06 missed the measured gap, mostly an edge of absorption, by 0.7 eV on average, and was usually too wide."}, "notes": ["The least direct gap is taken within one spin.", "HSE06's band edges were sought on its k-mesh, at points where the ground state's bands lie at or near their edges, and where its own levels pointed to a narrower gap. So a place that symmetry doesn't fix is usually taken from those bands, and is only rough.", "HSE06 can open a false gap in a magnetic chalcogenide, pnictide or intermetallic compound of V, Cr, Fe, Co or Ni that is really a metal, or make a real gap far too wide: in one of our tests three times the measured one.", "Coordinates of k are in the reciprocal axes of the conventional cell.", "The remaining notes are on the crystal's structure and ground state.", "r²SCAN can give a metal moments that are too large, or that the real one lacks, and can choose the wrong order."], "caution": "The crystal's structure or ground state is in some doubt; see the notes after the results.", "values": {"band_gap_eV": 0.99, "gap_type": "indirect", "valence_top_at": "zone-boundary point k = (0.5, 0, 0.5)", "conduction_bottom_at": "near k = (0.23, 0, 0)", "least_direct_gap_eV": 1.31, "least_direct_gap_at": "near k = (0.33, 0, 0)"}, "structure": {"cell": {"a": 4.48, "c": 8.92}, "sites": [["Zn", "4a", 0, 0, 0], ["Cr", "4b", 0, 0, 0.5], ["N", "8d", 0.2828, 0.25, 0.125]], "relaxed_in": "r²SCAN", "starting_structure": "a calculated one from the Alexandria database"}, "ground_state": {"method": "r²SCAN", "program": "dft", "energy_above_hull_meV_per_atom": 56, "band_gap_eV": 0.0, "magnetic_order": "ferromagnetic"}, "notes_on_the_results": {"notes": ["Both edges belong to the majority spin.", "The structure was relaxed as a metal's, since r²SCAN leaves it no gap.", "The remaining notes are on the crystal's structure and ground state.", "The ground state's bands, in r²SCAN, touch or overlap only slightly, and that functional can close a real gap."]}, "run_times": {"this_property": ["HSE06 single point with band energies, 2 runs (8 atoms, 6×6×6 k-mesh, bands at 5 k-points, spin-polarised): 43 to 49 s each on 16 vCPUs (AMD EPYC).", "PBEsol+U single point, 4 runs (8 atoms, 32 k-points, spin-polarised): 6 to 9 s each on 4 vCPUs (AMD EPYC), summing to 30 s.", "PBEsol+U search for the lowest filling of the orbitals (8 atoms, 32 k-points, spin-polarised, light settings): 5 s on 4 vCPUs (AMD EPYC).", "Together these used 27 vCPU-minutes."]}}